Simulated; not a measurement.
{"formula": "RbCuFe(PO4)2", "space_group": "P2_1/c", "property": "altermagnetism and spin splitting", "method": {"name": "r²SCAN+U (U = 3 eV on Cu and 2.5 eV on Fe)", "program": "dft", "known_error": "Its classing of a given order agreed with a second analysis for all 137 antiferromagnets in our tests, so it is as sure as the calculated order and structure."}, "notes": ["In the calculated order, spins are opposed in all of the Cu–Cu pairs at 3.03 Å and in all of the Cu–Fe pairs at 3.62 Å. The real crystal's pattern can be another.", "The remaining notes are on the crystal's structure and ground state.", "In our tests on ten oxides and oxychlorides of divalent Cu, the gap in r²SCAN with a U missed measured ones by 0.4 eV on average, and was from 1.0 too narrow to 0.4 too wide.", "r²SCAN+U can choose the wrong magnetic order, or give one to a crystal that really has none.", "Where Cu is beyond divalent, the gap and the moments can be false: r²SCAN with a U gave both to LaCuO₃, whose films are paramagnetic metals (Wang et al., arXiv:2504.07369, 2025)."], "values": {"is_altermagnet": false, "largest_spin_moment_within_a_sphere_μB": 4.03, "best_other_order_less_best_altermagnet_meV_per_magnetic_atom": -5.1}, "structure": {"cell": {"a": 8.086, "b": 9.932, "c": 9.234, "beta": 116.37}, "sites": [["Rb", "4e", 0.1577, 0.1346, 0.0754], ["Cu", "4e", 0.4273, 0.1188, 0.5578], ["Fe", "4e", 0.2289, 0.6239, 0.2455], ["P", "4e", 0.1217, 0.5887, 0.8577], ["P", "4e", 0.4938, 0.1584, 0.8607], ["O", "4e", 0.0307, 0.5099, 0.2465], ["O", "4e", 0.102, 0.7104, 0.7497], ["O", "4e", 0.1062, 0.6312, 0.01], ["O", "4e", 0.3124, 0.5222, 0.9026], ["O", "4e", 0.3408, 0.6103, 0.4888], ["O", "4e", 0.3563, 0.2377, 0.8983], ["O", "4e", 0.394, 0.0375, 0.7451], ["O", "4e", 0.4505, 0.7432, 0.7548]], "relaxed_in": "r²SCAN+U (U = 3 eV on Cu and 2.5 eV on Fe)", "starting_structure": "a measured one from the Crystallography Open Database"}, "ground_state": {"method": "r²SCAN+U", "program": "dft", "energy_above_hull_meV_per_atom": 0, "magnetic_order": "antiferromagnetic"}, "notes_on_the_results": {"notes": ["It isn't an altermagnet, since a translation takes one spin's atoms to the other's, which makes the two spins' bands the same at every k-point. Of the orders that were searched, the best altermagnet lies 5.1 meV per Cu or Fe atom higher. That compares the best order of each sort on the structure and k-points of the search's rougher runs, and so leaves out what each gains by relaxing."]}}